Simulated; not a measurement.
{"material": "amorphous SiO₂/largely crystalline HfO₂ with an oxide layer of 50% B and 50% Y", "family": "dipole layers between amorphous silica and largely crystalline hafnia", "design": {"dopant": "B", "codopant": "Y", "share": 50}, "added_cations_1e14_per_cm2": {"B": 3.63, "Y": 3.63}, "method": "Learned potentials made this structure. NEP89 quenched the two films, and PET-MAD relaxed them, and then, with every mass set to 25 u, melted the middle of the stack at 5000 K, held it at 3200 K for 4.5 ps, cooled it to 1400 K in 9 ps and then to 100 K, and relaxed it. r²SCAN at 500 eV (PAW, Γ point, dipole correction) then relaxed it for up to 12 steps, towards 0.12 eV/Å. Atoms tagged 0 stayed where the potentials put them, and those tagged 2 moved as one body. The undoped stacks' and crystalline oxides' values were calculated beforehand in the DFT code, with the same PAW files. A threshold shift is the vacuum step of a blank, which is the same stack with a layer of HfO₂, less this stack's.", "check_against_measurements": "This method missed its check: for six elements, differences between mean shifts were 0.32 V off, where 0.25 was allowed and predicting no change gives 0.44. That supports a large change's direction, and not its size. The other quantities are unchecked. No measured shift was compared for B. Measured with Y alone, in other stacks: −0.14 V for 0.1 nm of its oxide, and −0.22 V for 0.7 nm (Zheng et al., IEEE Transactions on Electron Devices, 2022).", "limits": "There is no silicon channel, gate metal or fixed charge, and the layer was put at the interface by hand. The potentials have no explicit long-range electrostatics. PET-MAD's energies favour large dipoles more than r²SCAN's do, so it probably exaggerates differences between layers. The slab's free faces can set its gap. The melt's height is fixed by an assumed volume for each oxide, which the added thickness mostly repeats.", "note": "This is one small glass. Its step scatters from glass to glass by 0.6 to 1.2 V, depending on the layer, so only the mean of many is a prediction. A state's shares are as the DFT code divides it among the atoms, and another division would give other shares.", "zero_of_the_shifts": "The blank only adds HfO₂ to HfO₂, which should shift nothing, yet its vacuum step lies 0.26 ± 0.05 V from that of the stack with no layer, for an unknown cause. So the zero of these shifts is unsure by about that much, and those from the blank were mostly more negative than the measured ones. This layer's mean shift is negative from the blank and positive from the stack with no layer, so the calculation doesn't show which way it moves a threshold.", "threshold_shift_of_all_cells_V": {"mean": -0.194, "standard_error": 0.08, "cells": 128, "mean_from_the_stack_with_no_layer": 0.071}, "r2SCAN": {"vacuum_step_hafnia_less_silica_eV": -1.048, "slab_gap_eV": 4.065, "highest_filled_state_shares": {"O": 0.95, "Si": 0.02, "Hf": 0.01, "Y": 0.01, "B": 0.01}, "lowest_empty_state_shares": {"O": 0.39, "Si": 0.0, "Hf": 0.6, "Y": 0.01, "B": 0.0}, "threshold_shift_V": -0.806, "largest_force_left_eV_per_angstrom": 0.086, "dopants": {"B": {"effective_coordination_number": 2.96, "oxygen_bond_angstrom": 1.372, "share_of_its_oxygens_on_Si": 0.25, "share_of_its_oxygens_on_Hf": 0.58}, "Y": {"effective_coordination_number": 5.48, "oxygen_bond_angstrom": 2.258, "share_of_its_oxygens_on_Si": 0.32, "share_of_its_oxygens_on_Hf": 0.73}}, "Si_O_Si_bridges": 43, "oxygens_on_one_Si": 10, "O_O_bonds": 0}, "structure_from_the_learned_potentials": {"cell_angstrom": [10.5, 10.5, 29.0], "elements": "O O O O O O O O O O Si O O Si O Si O Si Si Si O O Si O Si Si O O O O O O O O O Si Si Si Si O O O O Si Si Si Si O O O O O O Si O Si Si Si O Si Si O O O Si O O O O O O O Hf O O Hf O O O Hf Hf O Hf O Hf Hf Hf Hf O Hf O O Hf O O O Hf Hf Hf O O O O O O O O O O O O Hf Hf O Hf Hf O O O Hf O O Hf O O O O O Hf O O O O O O Hf O O Hf O O O O Hf Y Y O O Y O O O O O O O B Y B O B B O O", "tags": "00000010100110011001011100111000000101111111001101010010101110101011111111121122221111221121212211222221111222121122121111112121212212212211222211111111111111111111", "positions_angstrom": [[5.554, 1.892, 6.232], [6.562, 4.452, 5.724], [10.26, 9.547, 7.67], [0.335, 1.472, 8.788], [4.855, 10.169, 7.597], [3.696, 0.195, 5.256], [8.063, 4.683, 12.284], [0.95, 10.071, 5.343], [10.423, 0.528, 15.091], [6.982, 8.707, 7.698], [5.445, 3.518, 6.526], [2.201, 5.862, 12.408], [4.355, 1.043, 11.512], [2.313, 3.588, 6.16], [0.058, 5.784, 7.935], [3.411, 6.988, 9.314], [0.225, 4.046, 12.535], [0.138, 5.9, 6.321], [1.889, 1.726, 8.392], [3.055, 7.292, 12.293], [4.656, 7.613, 8.502], [1.793, 7.445, 9.216], [9.658, 7.318, 15.85], [7.964, 3.427, 9.293], [2.177, 0.62, 5.716], [10.296, 10.442, 8.998], [5.434, 4.949, 12.517], [1.821, 0.702, 11.98], [9.211, 2.75, 13.956], [8.821, 9.131, 5.639], [3.919, 3.954, 6.068], [5.776, 3.847, 8.116], [0.394, 7.495, 5.971], [2.238, 0.575, 7.324], [6.264, 9.827, 5.456], [5.761, 0.329, 11.061], [7.304, 8.705, 6.084], [2.934, 1.692, 11.236], [1.346, 5.86, 8.957], [10.476, 8.26, 14.793], [8.777, 0.56, 9.422], [6.554, 5.52, 10.248], [1.919, 8.485, 12.112], [1.538, 4.576, 11.722], [7.601, 5.665, 6.166], [6.919, 4.729, 8.92], [8.172, 1.984, 10.06], [4.086, 7.669, 13.422], [7.612, 5.646, 7.789], [2.968, 5.518, 8.669], [9.173, 5.46, 5.72], [9.086, 2.37, 11.376], [2.057, 3.175, 7.708], [10.387, 9.056, 6.127], [0.49, 9.71, 10.245], [5.102, 0.3, 6.112], [6.772, 5.652, 11.89], [5.566, 8.991, 8.462], [0.975, 4.942, 10.243], [1.005, 9.736, 11.776], [9.112, 3.522, 12.546], [7.103, 7.134, 5.629], [3.822, 7.117, 10.854], [1.957, 2.213, 5.294], [9.828, 9.691, 14.382], [1.336, 4.87, 5.81], [5.66, 9.614, 9.975], [7.007, 7.135, 12.37], [2.471, 3.171, 11.795], [10.262, 9.955, 12.799], [2.842, 1.645, 9.649], [6.684, 1.518, 10.512], [9.492, 2.354, 16.317], [10.496, 5.924, 18.424], [10.189, 2.876, 18.424], [1.358, 7.16, 22.212], [5.8, 10.316, 14.824], [7.741, 1.442, 15.807], [8.357, 5.795, 23.687], [10.108, 4.496, 23.316], [4.86, 1.911, 22.215], [4.86, 5.792, 23.684], [10.027, 7.901, 19.169], [2.12, 5.397, 17.402], [10.083, 1.008, 19.383], [6.976, 5.251, 16.244], [6.606, 9.744, 23.314], [6.61, 4.499, 23.314], [1.669, 4.346, 19.963], [5.649, 8.155, 18.434], [6.606, 8.272, 21.922], [4.508, 4.366, 19.454], [1.357, 1.91, 22.216], [1.444, 7.513, 20.049], [1.356, 8.6, 23.737], [8.356, 0.542, 23.691], [6.334, 5.171, 19.758], [7.615, 10.059, 16.705], [10.106, 9.746, 23.315], [3.109, 3.021, 21.93], [10.108, 3.022, 21.928], [8.355, 8.601, 23.734], [4.861, 3.352, 23.741], [6.24, 8.475, 16.569], [2.885, 2.487, 17.803], [5.106, 6.889, 20.079], [8.24, 1.445, 20.098], [4.854, 0.542, 23.686], [10.108, 8.271, 21.924], [3.108, 8.273, 21.924], [7.28, 9.4, 18.794], [8.357, 7.16, 22.209], [3.069, 2.894, 19.711], [9.408, 8.186, 17.244], [4.857, 7.16, 22.21], [3.109, 4.496, 23.317], [1.427, 1.688, 20.139], [1.358, 5.791, 23.685], [5.546, 3.735, 16.384], [6.357, 0.576, 19.567], [8.129, 4.339, 19.804], [4.797, 9.679, 19.655], [10.098, 4.392, 19.724], [3.646, 1.509, 15.884], [8.358, 3.353, 23.741], [8.505, 7.197, 20.119], [10.105, 5.743, 21.729], [6.254, 10.237, 12.511], [8.358, 1.909, 22.216], [6.085, 0.844, 17.574], [1.357, 3.349, 23.744], [3.1, 0.494, 21.73], [4.823, 1.853, 20.128], [3.108, 5.745, 21.73], [10.103, 0.493, 21.731], [2.756, 9.447, 19.344], [4.857, 8.6, 23.738], [6.605, 0.494, 21.73], [5.75, 1.872, 15.749], [9.262, 0.615, 17.59], [1.355, 0.541, 23.689], [6.609, 5.744, 21.727], [6.61, 3.022, 21.927], [3.106, 9.747, 23.315], [0.761, 1.99, 13.735], [3.025, 6.083, 19.396], [8.442, 3.999, 16.531], [3.856, 4.46, 14.225], [6.169, 8.084, 14.117], [0.302, 6.161, 16.101], [5.913, 1.861, 13.721], [8.281, 9.464, 14.791], [6.454, 6.147, 18.002], [8.26, 6.657, 15.407], [5.781, 5.826, 14.7], [2.824, 0.14, 17.782], [4.976, 5.069, 13.812], [2.942, 3.864, 15.995], [3.121, 1.285, 17.129], [0.53, 9.703, 19.272], [0.84, 5.798, 17.272], [6.0, 0.516, 13.66], [3.513, 7.989, 18.265], [0.942, 2.977, 15.594]]}, "structure_after_r2SCAN": {"cell_angstrom": [10.5, 10.5, 29.0], "elements": "O O O O O O O O O O Si O O Si O Si O Si Si Si O O Si O Si Si O O O O O O O O O Si Si Si Si O O O O Si Si Si Si O O O O O O Si O Si Si Si O Si Si O O O Si O O O O O O O Hf O O Hf O O O Hf Hf O Hf O Hf Hf Hf Hf O Hf O O Hf O O O Hf Hf Hf O O O O O O O O O O O O Hf Hf O Hf Hf O O O Hf O O Hf O O O O O Hf O O O O O O Hf O O Hf O O O O Hf Y Y O O Y O O O O O O O B Y B O B B O O", "tags": "00000010100110011001011100111000000101111111001101010010101110101011111111121122221111221121212211222221111222121122121111112121212212212211222211111111111111111111", "positions_angstrom": [[5.554, 1.892, 6.232], [6.562, 4.452, 5.724], [10.26, 9.547, 7.67], [0.335, 1.472, 8.788], [4.855, 10.169, 7.597], [3.696, 0.195, 5.256], [8.017, 4.525, 12.299], [0.95, 10.071, 5.343], [10.447, 0.299, 14.998], [6.982, 8.707, 7.698], [5.445, 3.518, 6.526], [2.169, 5.739, 12.404], [4.352, 0.964, 11.524], [2.313, 3.588, 6.16], [0.058, 5.784, 7.935], [3.429, 6.926, 9.296], [0.182, 3.962, 12.516], [0.138, 5.9, 6.321], [1.889, 1.726, 8.392], [3.071, 7.126, 12.263], [4.656, 7.613, 8.502], [1.808, 7.389, 9.274], [9.71, 7.005, 15.793], [7.951, 3.4, 9.288], [2.177, 0.62, 5.716], [10.296, 10.442, 8.998], [5.401, 4.782, 12.452], [1.821, 0.561, 11.961], [9.204, 2.579, 13.926], [8.821, 9.131, 5.639], [3.919, 3.954, 6.068], [5.776, 3.847, 8.116], [0.394, 7.495, 5.971], [2.238, 0.575, 7.324], [6.264, 9.827, 5.456], [5.771, 0.278, 11.072], [7.304, 8.705, 6.084], [2.922, 1.586, 11.236], [1.355, 5.821, 8.95], [10.532, 8.002, 14.78], [8.768, 0.539, 9.385], [6.565, 5.495, 10.252], [2.001, 8.37, 12.023], [1.505, 4.463, 11.706], [7.601, 5.665, 6.166], [6.919, 4.729, 8.92], [8.159, 1.947, 10.037], [4.075, 7.451, 13.427], [7.612, 5.646, 7.789], [2.964, 5.501, 8.579], [9.173, 5.46, 5.72], [9.102, 2.275, 11.342], [2.057, 3.175, 7.708], [10.387, 9.056, 6.127], [0.5, 9.662, 10.206], [5.102, 0.3, 6.112], [6.754, 5.511, 11.892], [5.566, 8.991, 8.462], [1.018, 4.84, 10.204], [1.03, 9.584, 11.724], [9.094, 3.391, 12.54], [7.103, 7.134, 5.629], [3.86, 6.925, 10.838], [1.957, 2.213, 5.294], [9.874, 9.426, 14.339], [1.336, 4.87, 5.81], [5.661, 9.586, 9.971], [7.011, 6.972, 12.411], [2.406, 3.037, 11.809], [10.278, 9.676, 12.746], [2.84, 1.59, 9.649], [6.681, 1.479, 10.528], [9.542, 2.046, 16.321], [10.508, 5.523, 18.342], [10.214, 2.478, 18.389], [1.387, 6.671, 22.159], [5.888, 10.068, 14.812], [7.788, 1.159, 15.822], [8.386, 5.306, 23.635], [10.137, 4.006, 23.264], [4.889, 1.422, 22.162], [4.889, 5.303, 23.631], [10.057, 7.482, 19.133], [2.145, 5.054, 17.339], [10.129, 0.59, 19.314], [7.028, 4.962, 16.171], [6.635, 9.255, 23.261], [6.64, 4.01, 23.262], [1.695, 3.93, 19.889], [5.68, 7.763, 18.376], [6.635, 7.782, 21.869], [4.556, 3.959, 19.397], [1.386, 1.42, 22.163], [1.455, 7.05, 20.008], [1.386, 8.111, 23.684], [8.385, 0.053, 23.638], [6.381, 4.77, 19.675], [7.643, 9.742, 16.659], [10.135, 9.257, 23.262], [3.138, 2.532, 21.877], [10.137, 2.532, 21.876], [8.384, 8.112, 23.681], [4.89, 2.862, 23.688], [6.238, 8.142, 16.514], [2.887, 2.13, 17.755], [5.148, 6.473, 20.027], [8.289, 0.993, 20.043], [4.883, 0.053, 23.634], [10.137, 7.782, 21.872], [3.137, 7.783, 21.872], [7.309, 9.008, 18.729], [8.386, 6.67, 22.156], [3.104, 2.487, 19.666], [9.469, 7.807, 17.216], [4.886, 6.671, 22.157], [3.138, 4.006, 23.264], [1.472, 1.254, 20.08], [1.388, 5.302, 23.632], [5.555, 3.467, 16.383], [6.39, 0.164, 19.531], [8.15, 3.898, 19.751], [4.826, 9.276, 19.606], [10.123, 4.018, 19.676], [3.72, 1.183, 15.858], [8.388, 2.863, 23.688], [8.538, 6.722, 20.058], [10.134, 5.254, 21.676], [6.268, 10.099, 12.474], [8.387, 1.42, 22.163], [6.126, 0.503, 17.559], [1.386, 2.86, 23.691], [3.129, 0.004, 21.677], [4.845, 1.424, 20.082], [3.137, 5.255, 21.677], [10.132, 0.004, 21.678], [2.798, 9.062, 19.27], [4.886, 8.111, 23.685], [6.634, 0.005, 21.677], [5.803, 1.599, 15.783], [9.334, 0.212, 17.515], [1.384, 0.052, 23.636], [6.638, 5.254, 21.674], [6.64, 2.533, 21.874], [3.135, 9.258, 23.262], [0.734, 1.829, 13.669], [3.061, 5.672, 19.341], [8.47, 3.697, 16.511], [3.864, 4.18, 14.168], [6.128, 7.844, 14.142], [0.336, 5.825, 16.021], [5.947, 1.65, 13.76], [8.333, 9.19, 14.762], [6.523, 5.805, 17.944], [8.305, 6.364, 15.341], [5.791, 5.543, 14.66], [2.884, -0.216, 17.735], [4.97, 4.822, 13.762], [3.011, 3.548, 15.958], [3.167, 0.939, 17.087], [0.578, 9.282, 19.214], [0.856, 5.432, 17.195], [6.054, 0.306, 13.662], [3.547, 7.589, 18.216], [0.981, 2.696, 15.564]]}, "run_times": ["melt and quench of 2 cells with the learned potential PET-MAD, 64 runs (164 atoms): 2,114 to 5,485 s each on 4 vCPUs (AMD EPYC, Intel Xeon).", "r²SCAN relaxation, 128 runs (164 atoms): 118 to 1,173 s each on 16 vCPUs (AMD EPYC, Intel Xeon).", "HSE06 single point, 4 runs (164 atoms): 602 to 1,145 s each on 16 vCPUs (Intel Xeon)."]}